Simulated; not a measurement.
{"property": "migration barrier of a dopant or an impurity", "host": "ZnTe", "host_structure": "zinc-blende", "guest": "S", "defect": "interstitial S", "charge": -2, "unpaired_electrons": 0, "choice_of_charge": "A rough first look in r²SCAN tried the charges +2, 0 and −2. This one was taken as the lowest of those over part of the gap. It needn't be the stable one at a given Fermi level.", "definition": "The highest point of the lowest path that was found on which the guest can travel without end in at least one direction, counted from the defect's lowest form (a form is a relaxed local minimum), at a fixed charge and spin. As for diffusion in equilibrium, the path needn't pass through that form, though a guest that starts there has to get out of it first. The guest may take a host atom's site while that atom stays beside it (within 3.3 Å for the lowest form, unless the path has a lower one, and about 4.7 Å on the way, or 0.3 Å more in the larger cell). It leaves out the energy to form the defect, and any trapping at others.", "method": "Plane-wave PAW DFT in our DFT code, on the host's r²SCAN lattice, with the supercell fixed and all atoms free. Forms were relaxed from many starts and joined by climbing-image elastic bands, in r²SCAN at 420 eV, in 64 sites with 2×2×2 k-points. The search then went on from its low forms and hops in 128 sites with one mean-value k-point. In all it took 135 relaxations and 105 bands in r²SCAN. r²SCAN's barrier is from single points on the deciding structures, at 520 eV with 2×2×2 k-points. HSE06's adds to each of those the change from r²SCAN to HSE06 in the 64-site cell, where both relaxed the forms and the bands. HSE06 had no search of its own. The barrier has no spin polarisation. Single points at 420 eV, with the searches' k-points, then tested the lowest form and the highest saddle against r²SCAN's triplet and, if that lay under 2.5 eV above, against a start with opposite spins. Warnings about magnetism can come from those. A charged cell has a uniform background, and no correction, which would nearly cancel in a barrier. There is no zero-point, thermal, spin–orbit or added dispersion term.", "known_errors": "Against measured barriers of interstitials, r²SCAN missed 13 in covalent semiconductors, mostly silicon, by 0.11 eV on average (at worst 0.75 too low); 5 of H, Li and He in TiO₂, SnO₂ and In₂O₃ by 0.42 eV on average (at worst 1.15 too low); and 10 loosely measured ones, most in nitrides, by 0.43 eV on average (at worst 1.15 too low). HSE06 did about as well. None was of a halogen or in HfO₂, ZrO₂ or Al₂O₃, and a measured barrier can include trapping or be along a harder direction. The search can miss a lower form or path. A second one, with other random starts and twice the effort, moved 3 of 97 barriers by over 0.1 eV. VASP, on the same structures, came within 0.02 eV of 18 r²SCAN barriers of closed-shell defects in hosts with a gap, on average, and 0.11 at worst.", "migration_barrier_eV": {"r2SCAN": 1.05, "HSE06": 0.99}, "r2SCAN_barrier_is_for_travel": "in all three dimensions", "directions": {"about": "These are r²SCAN's as relaxed, and those by extent count from form A. Directions and planes are in the conventional cell, and stand for their equivalents, which together may span more dimensions than one path does. All but the lowest had a lighter search, and so are upper bounds.", "r2SCAN_barriers_by_extent_of_travel_eV": {"in all three dimensions": 1.03}}, "path": {"about": "Structures and energies here are r²SCAN's as relaxed, before the final single points, and energies count from form A. A letter stands for all of a form's copies by symmetry, and a hop may be taken either way. Up to five of the lowest forms are listed, with those on the path. Other atoms than those named may lie well off their sites.", "forms": {"A": {"r2SCAN_energy_eV": 0.0, "is": "S between the sites. Nearest to the guest are 4 Zn at 2.34 to 2.35 Å."}, "B": {"r2SCAN_energy_eV": 0.97, "is": "S between the sites. Nearest to the guest are 4 Zn at 2.29 to 2.41 Å."}, "C": {"r2SCAN_energy_eV": 1.07, "is": "S between the sites. Nearest to the guest are 3 Zn at 2.34 to 2.36 Å."}, "D": {"r2SCAN_energy_eV": 1.08, "is": "S between the sites, with a displaced Te atom 2.7 Å from it. Nearest to the guest are 3 Zn at 2.34 to 2.45 Å and 1 Te at 2.74 Å."}, "E": {"r2SCAN_energy_eV": 1.09, "is": "S between the sites, with a displaced Te atom 3.2 Å from it. Nearest to the guest are 3 Zn at 2.23 to 2.38 Å."}}, "hops": [{"hop": 1, "between": ["A", "A"], "largest_moves": "S by 4.3 Å", "r2SCAN_energies_along_it_eV": [0.0, 0.19, 0.49, 0.66, 1.03, 0.96, 1.0, 0.57, 0.44, 0.24, 0.0], "is_the_highest": true}], "a_sequence_of_hops_that_repeats": [1], "at_the_highest_saddle": "Nearest to the guest are 2 Zn at 2.31 Å, 1 Zn at 2.56 Å and 1 Zn at 2.80 Å."}, "r2SCAN_as_relaxed_by_sites_in_the_supercell_eV": {"64": 1.07, "128": 1.03, "64, for the larger cell's form and saddle": 1.07}, "structures": {"about": "The cells are the host's r²SCAN ones. The atoms are those within 4.5 Å of the guest, in Å from it, as r²SCAN relaxed them. The saddle needn't lie beside the lowest form.", "space_group": "F-43m (216)", "conventional_cell_ang": [[6.114, 0.0, 0.0], [0.0, 6.114, 0.0], [0.0, 0.0, 6.114]], "supercell_ang": [[0.0, 12.227, 12.227], [12.227, 0.0, 12.227], [12.227, 12.227, 0.0]], "lowest_form": ["S 0.00 0.00 0.00", "Zn 1.36 -1.35 1.35", "Zn 1.36 1.35 -1.35", "Zn -1.35 -1.36 -1.36", "Zn -1.35 1.36 1.36", "Te -3.31 0.00 0.00", "Te 0.00 -3.32 -0.01", "Te 0.00 -0.01 -3.32", "Te 0.00 0.01 3.32", "Te 0.00 3.32 0.01", "Te 3.32 0.00 0.00"], "highest_saddle": ["S 0.00 0.00 0.00", "Zn 0.19 2.29 -0.23", "Zn 0.19 -0.23 2.29", "Zn 2.53 -0.29 -0.29", "Zn -2.71 -0.50 -0.50", "Te 2.12 1.56 1.56", "Te -1.68 -2.29 1.17", "Te -1.68 1.17 -2.29", "Te 1.45 -2.06 -2.06", "Zn -0.10 -3.55 -0.48", "Zn -0.10 -0.48 -3.56", "Te -1.47 1.03 4.03", "Te -1.47 4.03 1.03"]}, "warnings_in_any_run_including_those_set_aside": {"cutoff_below_recommended": "The cutoff of 420 eV is below the recommended 500 eV.", "neb_end_point": "The last end point is at least 0.429 eV higher than another geometry on the same side of the energy maximum, so the barrier from this end point is underestimated.", "barrier_in_doubt": "The path is highest at an end point, so it has no barrier, to the accuracy of force_tolerance.", "lost_moment": "An atom or the cell lost its initial magnetic moment."}, "run_times": ["a first look at one charge, with several r²SCAN relaxations side by side, in our DFT code (65 atoms): 1,745 s on 16 vCPUs (AMD EPYC).", "a stretch of the search, which is many r²SCAN relaxations and elastic bands, in our DFT code, 13 runs (65 to 129 atoms): 939 to 6,631 s each on 16 vCPUs (AMD EPYC).", "r²SCAN single point, in our DFT code, 2 runs (65 atoms): 99 to 136 s each on 16 vCPUs (AMD EPYC).", "r²SCAN single point, at the higher cutoff and on the finer mesh, in our DFT code, 4 runs (129 atoms): 233 to 294 s each on 16 vCPUs (AMD EPYC).", "relaxations in r²SCAN and then in HSE06, in our DFT code (65 atoms): 310 s on 16 vCPUs (AMD EPYC).", "elastic bands in r²SCAN and then in HSE06, with their ends' relaxations, in our DFT code, 3 runs (65 atoms): 1,099 to 1,737 s each on 32 vCPUs (AMD EPYC).", "HSE06 single point, in our DFT code (65 atoms): 355 s on 16 vCPUs (AMD EPYC).", "r²SCAN single points that test a closed shell against spin-polarised states, in our DFT code (129 atoms): 520 s on 16 vCPUs (AMD EPYC).", "r²SCAN and HSE06 single points that test a closed shell against spin-polarised states, in our DFT code, 2 runs (65 atoms): 2,030 to 2,457 s each on 16 vCPUs (AMD EPYC)."]}